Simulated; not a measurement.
{"formula": "K2WO4", "space_group": "C2/m", "property": "relaxed structure and ground state", "method": {"name": "r²SCANh", "program": "dft", "in_general": "The crystal is relaxed with density functional theory in a plane-wave PAW code, using r²SCANh, a hybrid of r²SCAN with a tenth of exact exchange, with spin. DFT starts from a learned potential's guess (PET-MAD or PET-OMat) where that lies near the starting structure, and from the starting structure too where the guess goes far. A few collinear magnetic orders are tried wherever a moment survives, and the relaxation keeps the starting symmetry unless such an order lowers it. All this is at 0 K, for perfectly ordered crystals, without zero-point energy, spin–orbit coupling, a Hubbard U or long-range dispersion forces. Here r²SCAN relaxes each crystal first and searches its magnetic orders. r²SCANh then relaxes it again on a coarser k-mesh, and its energy is corrected to the usual mesh by the change that r²SCAN shows between the two. That leaves an error of about 2 meV per atom in an insulator, and up to 20 in a metal. Where both functionals give a crystal no moments and a gap of over 0.15 eV, and r²SCAN shows that the coarser mesh displaces its structure, that is corrected in the same way."}, "values": {"volume_Å3_per_atom": 18.2, "density_g_per_cm3": 4.25, "formation_energy_eV_per_atom": -2.347, "band_gap_eV": 6.07, "least_direct_gap_eV": 6.27, "magnetic_order": "none"}, "structure": {"cell": {"a": 12.364, "b": 6.085, "c": 7.52, "beta": 115.76}, "sites": [["K", "4i", 0.0079, 0, 0.2332], ["K", "4i", 0.3447, 0, 0.2529], ["W", "4i", 0.3246, 0, 0.7737], ["O", "4i", 0.168, 0, 0.615], ["O", "4i", 0.413, 0, 0.6402], ["O", "8j", 0.1425, 0.2622, 0.0753]], "relaxed_in": "r²SCANh", "starting_structure": "a measured one from the Crystallography Open Database", "before_relaxation": {"space_group": "C2/m", "cell": {"a": 12.39, "b": 6.105, "c": 7.56, "beta": 115.96}, "sites": [["K", "4i", 0.01, 0, 0.235], ["K", "4i", 0.346, 0, 0.259], ["W", "4i", 0.3245, 0, 0.7725], ["O", "4i", 0.164, 0, 0.623], ["O", "4i", 0.416, 0, 0.649], ["O", "8j", 0.141, 0.261, 0.074]]}}, "measured": ["Measured at an unlisted temperature: a = 12.390 Å, b = 6.105 Å, c = 7.560 Å and β = 115.96° (Koster et al., Acta Crystallographica B 25, 1704, 1969; COD 2107025). The relaxed volume is 0.9% smaller. In the measured cell, the relaxed fractional coordinates put every atom within 0.10 Å of its measured place."], "notes_on_the_results": {"notes": ["Relaxed K₂WO₄: space group C2/m, 14 atoms in the primitive cell, 18.20 Å³ per atom, 4.25 g/cm³", "Neighbours: K1 has 8 O at 2.69 to 3.21 Å. K2 has 8 O at 2.66 to 3.23 Å. W has 4 O (2 at 1.77 and 2 at 1.78 Å) [WO₄ tetrahedron]. O1 has 1 W at 1.78 Å and 4 K (1 at 2.69, 1 at 2.86 and 2 at 3.23 Å). O2 has 1 W at 1.78 Å and 4 K (1 at 2.66, 1 at 2.74 and 2 at 3.21 Å). O3 has 1 W at 1.77 Å and 4 K at 2.76 to 2.92 Å. The shortest K–K distance is 3.43 Å and K–W 3.50 Å.", "Formation energy: −2.347 eV per atom, from bcc K (space group Im-3m), bcc W (space group Im-3m) and O₂ molecules.", "Magnetism: no moments.", "r²SCAN had relaxed the crystal to 18.26 Å³ per atom.", "Band gap (r²SCANh): 6.07 eV, indirect, from the zone-boundary point k = (1, 0, −0.5) to Γ. The least direct gap is 6.27 eV, at Γ. On this structure r²SCAN's gap is 5.27 eV, and its least direct gap is 5.46 eV. Here k is in the reciprocal axes of the conventional cell."]}, "run_times": {"this_calculation": ["r²SCAN single point, 2 runs (14 atoms): 7 s (16 k-points) and 11 s (36 k-points, spin-polarised) on 4 vCPUs (AMD EPYC).", "r²SCAN single point, 2 runs (14 atoms, 180 k-points): 7 to 9 s each on 16 vCPUs (AMD EPYC).", "r²SCAN relaxation (14 atoms, 36 k-points, 4 steps): 11 s on 4 vCPUs (AMD EPYC).", "r²SCANh relaxation (14 atoms, 16 k-points, 5 steps): 24 s on 16 vCPUs (Intel Xeon).", "r²SCAN single point with band energies (14 atoms, 36 k-points, bands at 89 k-points): 7 s on 16 vCPUs (AMD EPYC).", "r²SCAN single point with band energies (14 atoms, 36 k-points, bands at 10 k-points): 7 s on 4 vCPUs (AMD EPYC).", "r²SCANh single point with band energies (14 atoms, 3×3×3 k-mesh, bands at 4 k-points): 17 s on 16 vCPUs (Intel Xeon).", "Together these used 19 vCPU-minutes."]}}